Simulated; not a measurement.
{"formula": "MgBeTe2", "space_group": "Pmn2_1", "property": "spin–orbit splittings at the band edges", "method": {"name": "r²SCAN with spin–orbit coupling", "program": "dft", "known_error": "In our tests on 11 semiconductors with no atom heavier than tellurium, r²SCAN's split-off energies were typically 5% under the measured ones (in Carrier and Wei, arXiv:cond-mat/0403409), while its gaps are usually too narrow, and its spin splittings have had only one test against measurement (Sakano et al., arXiv:1205.3005)."}, "notes": ["The bands, and so the gap, were made self-consistent with spin–orbit coupling, with no atom moved.", "The remaining notes are on the crystal's structure and ground state.", "The gap in r²SCAN+rVV10 is typically 20 to 30% too narrow, by our tests.", "With spin–orbit coupling a gap in r²SCAN+rVV10 is usually too narrow, so it needn't be nearer the real one than the gap without."], "structure": {"cell": {"a": 4.21, "b": 8.663, "c": 6.021}, "sites": [["Mg", "2a", 0, 0.1397, 0], ["Be", "2a", 0, 0.6099, 0.0027], ["Te", "2a", 0, 0.3987, 0.2755], ["Te", "2a", 0, 0.8535, 0.2079]], "relaxed_in": "r²SCAN+rVV10", "starting_structure": "a calculated one from the Alexandria database"}, "values": {"r²SCAN_gap_without_the_coupling_eV": 2.41, "r²SCAN_gap_with_the_coupling_eV": 2.19, "valence_top_at": "Γ", "conduction_bottom_at": "Γ", "valence_spin_splitting_meV": 0, "valence_spin_splitting_coefficient_α_eV_Å": 0.24, "conduction_spin_splitting_meV": 0, "conduction_spin_splitting_coefficient_α_eV_Å": "under 0.05"}, "ground_state": {"method": "r²SCAN+rVV10", "program": "dft", "energy_above_hull_meV_per_atom": 49, "magnetic_order": "none"}, "notes_on_the_results": {"notes": ["Without the coupling, the valence edge at Γ has three levels within 249 meV. With it, the second pair of levels there lies 153 meV lower than the first, and the third 810 meV lower. The closest fit to one threefold level has a split-off energy of 712 meV. That doesn't count as a value, since without the coupling another level lies 471 meV lower, and the coupling here may be strong enough to mingle the two.", "Without the coupling, the conduction edge isn't a threefold level that lies clear of the other bands, so it gets no split-off energy.", "Spins at the valence edge: the band's two branches lie within 1 meV of each other. Near Γ they part by 2αk, with a linear coefficient α of 0.24 eV Å along [1 0 0] and next to nothing across it. The spins keep mostly to one axis, along [0 1 0]. Their component along it makes up 99% of their squared length, with each direction of k weighted by its splitting squared. By the same measure, Rashba's pattern makes up 59%.", "Spins at the conduction edge: the band's two branches lie within 1 meV of each other. Near Γ they have no splitting that is linear in k, or one with a coefficient under 0.05 eV Å."]}, "run_times": {"this_property": ["r²SCAN single point, 2 runs (8 atoms): 6 s (54 k-points) and 12 s (180 k-points) on 4 vCPUs (AMD EPYC).", "r²SCAN single point with band energies, 2 runs (8 atoms, 54 k-points): 7 s (bands at 4 k-points) and 20 s (bands at 70 k-points) on 4 vCPUs (AMD EPYC).", "r²SCAN+SOC single point with band energies (8 atoms, 54 k-points, with a search for the band edges over many further k-points): 24 s on 16 vCPUs (AMD EPYC).", "Together these used 9.4 vCPU-minutes."]}}